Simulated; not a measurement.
{"formula": "Na3SmBr6", "space_group": "R-3", "property": "band gap", "method": {"name": "HSE06, without phonons or spin–orbit coupling", "program": "our DFT code", "known_error": "In our tests on ten ionic halides to which it gave 4 to 6 eV, HSE06 was 1.1 to 2.6 eV narrower than the measured band gap."}, "notes": ["HSE06's band edges were sought on its k-mesh, at points where the ground state's bands lie at or near their edges, and where its own levels pointed to a narrower gap. So a place that symmetry doesn't fix is usually taken from those bands, and is only rough.", "Real 4f levels can lie within the gap, and absorb light below it.", "Coordinates of k are in the reciprocal axes of the conventional cell.", "The remaining notes are on the crystal's structure and ground state.", "Sm is calculated as trivalent, with its 4f electrons held in the core, so their moment and levels are left out. Its PAW file is pslibrary's, regenerated with an added f projector that was set by agreement with VASP.", "Sm's empty 4f level may really lie below the conduction band, and narrow the gap."], "caution": "The crystal's structure or ground state is in some doubt; see the notes after the results.", "structure": {"cell": {"a": 7.297, "c": 20.157}, "sites": [["Na", "3a", 0, 0, 0], ["Na", "6c", 0, 0, 0.3116], ["Sm", "3b", 0, 0, 0.5], ["Br", "18f", 0.0137, 0.3646, 0.252]], "relaxed_in": "r²SCAN+rVV10", "starting_structure": "a calculated one from the Open Quantum Materials Database"}, "values": {"band_gap_eV": 5.58, "gap_type": "indirect", "valence_top_at": "near k = (0.03, 0.1, 0.33)", "conduction_bottom_at": "zone-boundary point k = (0.5, 0, 0.5)", "least_direct_gap_eV": 5.7, "least_direct_gap_at": "near k = (0.2, 0.16, 0.25)"}, "ground_state": {"method": "r²SCAN+rVV10", "program": "our DFT code", "energy_above_hull_meV_per_atom": 38, "band_gap_eV": 4.83, "magnetic_order_without_4f_moments": "none"}, "notes_on_the_results": {"notes": ["The remaining notes are on the crystal's structure and ground state.", "Another structure of this formula, one built by analogy with a form of Na₃GdBr₆, in space group R3, lies 13 meV per atom below the crystal."]}, "run_times": {"this_property": ["Our DFT code, HSE06 single point with band energies (10 atoms, 16 k-points, bands at 4 k-points): 41 s on 16 vCPUs (AMD EPYC)."]}}